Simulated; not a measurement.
{"formula": "CmCl3", "space_group": "P6_3/m", "property": "magnetocrystalline anisotropy and orbital moments", "method": {"name": "r²SCAN with spin–orbit coupling, in the projected form, self-consistently", "program": "dft", "known_error": "On insulators with first-row d³ or high-spin d⁵ ions in our tests, it missed the measured anisotropy by up to 0.35 meV per magnetic atom. On eight of those in the DFT code, second variation missed by up to 0.13 meV, which was half of that crystal's measured value, and gave the wrong sign for one with a tiny anisotropy. r²SCAN has no unique form for spins that can tilt. On 60 random magnets with small cells, in the DFT code but with older PAW data and coarser k-meshes, the spin–orbit part in its multicollinear form, which we trust less, differed from the projected form's by a median of 21%, and had the other sign for 6."}, "notes": ["These values belong to the calculated collinear order, which may well not be the real one, and another order would have others.", "The anisotropy is for 0 K, and includes the dipolar energy.", "The remaining notes are on the crystal's structure and ground state.", "Nearly all the compounds of Cm from which the hull is built are copies of like elements' compounds, so a missing competing phase is likelier than usual.", "The gap of a halide in r²SCAN is typically 25 to 35% too narrow, by our tests.", "With spin–orbit coupling a gap in r²SCAN is usually too narrow, so it needn't be nearer the real one than the gap without.", "r²SCAN can choose the wrong magnetic order, or give one to a crystal that really has none."], "values": {"anisotropy_constant_MJ_per_m3": -1.51, "anisotropy_energy_meV_per_magnetic_atom": -0.95, "easy_plane_at_right_angles_to": "c", "direction_is_clear_of_the_known_error": true}, "structure": {"cell": {"a": 7.446, "c": 4.196}, "sites": [["Cm", "2c", "1/3", "2/3", 0.25], ["Cl", "6h", 0.3902, 0.0869, 0.25]], "relaxed_in": "r²SCAN", "starting_structure": "a measured one from the Crystallography Open Database"}, "ground_state": {"method": "r²SCAN", "program": "dft", "energy_above_hull_meV_per_atom": 0, "magnetic_order": "antiferromagnetic"}, "notes_on_the_results": {"notes": ["In the calculated order, spins are opposed in all of the Cm–Cm pairs at 4.20 Å and in half at 4.78 Å. The real crystal's pattern can be another.", "The anisotropy is from self-consistent runs with spin–orbit coupling, which is too strong in a 5f shell for second variation. In r²SCAN, without the coupling, the spin moments within atomic spheres are Cm ±6.78 μB. Without spin–orbit coupling, and on a rough k-mesh, the gap is about 3.9 eV. With the coupling, the narrowest in the self-consistent runs is 3.56 eV.", "The spins lie in the plane at right angles to c. Along c they cost 0.95 meV per magnetic atom more, so K = −1.51 MJ/m³.", "The half-filled 5f shell's orbital moment isn't found here, so no magnetisation, anisotropy field or hardness is given. None of our tests had such a shell.", "The dipolar part is summed over the spin density of the run without spin–orbit coupling. It leaves out each atom's field on itself, taking an atom to be all the points that lie nearest to it.", "In its projected form, r²SCAN sees the spin density only along the direction that is being tested, so a tilt of the spins away from that direction has no exchange field.", "The finest k-mesh has 100 points, with a smearing of 0.05 eV. The directions are compared by their free energies at that smearing. The PAW data and the cutoff, of 528 eV, are the defaults of the DFT code."]}, "run_times": {"this_property": ["r²SCAN single point (16 atoms, 3×3×3 k-mesh, spin-polarised): 15 s on 16 vCPUs (Intel Xeon).", "NumPy and SciPy, dipolar sum over the spin density: 12 s on 16 vCPUs (Intel Xeon).", "r²SCAN single point with force-theorem magnetic anisotropy, continued from the converged state (16 atoms, 3×3×3 k-mesh, spin-polarised): 49 s on 16 vCPUs (Intel Xeon).", "r²SCAN+SOC single point, 4 runs (16 atoms, non-collinear): from 27 s (3×3×3 k-mesh) to 1.7 min (100 k-points) on 16 vCPUs (Intel Xeon), summing to 3.4 min.", "Together these used 74 vCPU-minutes."]}}